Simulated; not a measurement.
{"formula": "AlPO4", "space_group": "P-1", "property": "relaxed structure and formation energy", "method": {"name": "r²SCAN", "program": "dft", "known_error": "On oxides and halides in our tests, it missed measured formation enthalpies by 0.07 eV per atom and volumes by 1% on average. Its competing phases and elements may have used any of our builds. Put on one zero, their energies agreed within 0.13 meV per atom in nine of ten, but about one magnetic run in fifty ended in another state."}, "notes": ["A learned potential took the relaxation's first steps, and DFT finished it. No distortion of lower symmetry was looked for, except any that an order of spins or orbitals brings, so the crystal may be unstable against one.", "The hull is built from a list of measured and predicted phases of these elements, in the same method. Most of those were relaxed by a learned potential and then loosely by DFT, which in a few left the potential's cell as it was.", "A label such as Al1 counts that element's sites, in the structure's order.", "The measured crystal that matches it was made under high pressure, and may be only metastable at normal pressure.", "The formation energy is relative to fcc Al, black P (measured enthalpies usually start from red P or else from white P, which lies higher) and O₂ molecules.", "A real form can lie above another if it is made at high pressure or temperature. DFT can also misrank two forms, as r²SCAN puts rutile above anatase, and hcp Co above bcc.", "The gap in r²SCAN is typically 20 to 30% too narrow, by our tests."], "values": {"formation_energy_eV_per_atom": -2.822, "energy_above_hull_meV_per_atom": 39, "cohesive_energy_eV_per_atom": 5.88, "band_gap_eV": 6.53, "gap_is_direct": false, "least_direct_gap_eV": 6.68, "density_g_per_cm3": 3.3, "volume_Å3_per_atom": 10.21, "magnetic_order": "none", "dimensions_of_bonding": 3, "is_polar": false, "nearest_neighbours_Å": {"P–O": 1.49, "Al–O": 1.76}, "neighbours": {"Al1 and Al2": "6 O at 1.78 to 2.10 Å [AlO₆ octahedron, uneven bonds, angles 74 to 104°]", "Al3": "5 O at 1.76 to 1.95 Å", "P1, P2 and P3": "4 O at 1.49 to 1.60 Å", "O1, O3, O5, O7, O8, O9 and O12": "1 P at 1.49 to 1.53 Å and 1 Al at 1.76 to 1.86 Å (P–O–Al 138 to 166°)", "O2": "1 P at 1.58 Å and 2 Al at 1.84 and 2.10 Å", "O4, O6, O10 and O11": "1 P at 1.57 to 1.60 Å and 2 Al at 1.84 to 2.06 Å"}, "shortest_distances_of_other_pairs_Å": {"Al–Al": 2.91}, "lowest_mixture_of_other_formulas": [{"formula": "AlP3O9", "space_group": "P2_1/c", "share_of_atoms": 0.542, "formation_energy_eV_per_atom": -2.554, "structure_is_from": "the Materials Project"}, {"formula": "Al3O3(PO4)", "space_group": "R3m", "share_of_atoms": 0.458, "formation_energy_eV_per_atom": -3.046, "structure_is_by_analogy": true}], "energy_above_that_mixture_meV_per_atom": -42}, "measured": ["Measured at 300 K: a = 6.133 Å, b = 7.515 Å, c = 8.580 Å, α = 98.26°, β = 104.62° and γ = 102.14° (Kanzaki et al., Acta Crystallographica B, 2011; COD 2104905). That crystal was made under high pressure. The relaxed volume is 0.5% larger. In the measured cell, the relaxed fractional coordinates put every atom within 0.06 Å of its measured place.", "Measured on AlPO4 (berlinite, P3121): density 2.62 g/cm³ (calculated from X-ray cell).", "Measured on AlPO4 (berlinite (trigonal), P3121): density 2.62 g/cm³ (from lattice parameters).", "Measured on AlPO4 (berlinite, P3121): density 2.64 g/cm³ (natural crystal).", "Measured on AlPO4 (phase not stated): formation enthalpy -1733 kJ/mol (298 K).", "Measured on AlPO4 (berlinite, P3121): formation enthalpy -1733.4 kJ/mol (298.15 K).", "Measured on AlPO4 (phase not stated): formation enthalpy -1733.8 kJ/mol (single crystal, 298 K).", "Measured on AlPO4 (phase not stated): optical gap 8.1 eV.", "Measured on AlPO4 (P3221): volume 12.88 Å³/atom (298 K, diffraction).", "Measured on AlPO4 (P3121): volume 12.86 Å³/atom (diffraction)."], "structure": {"cell": {"a": 6.139, "b": 7.528, "c": 8.595, "alpha": 98.13, "beta": 104.67, "gamma": 102.09}, "sites": [["Al", "2i", 0.0172, 0.1995, 0.4795], ["Al", "2i", 0.238, 0.8102, 0.0812], ["Al", "2i", 0.4682, 0.3953, 0.7109], ["P", "2i", 0.0093, 0.5069, 0.7599], ["P", "2i", 0.2002, 0.0961, 0.8436], ["P", "2i", 0.4773, 0.1981, 0.3699], ["O", "2i", 0.0532, 0.3584, 0.345], ["O", "2i", 0.0621, 0.0315, 0.6551], ["O", "2i", 0.0671, 0.199, 0.9325], ["O", "2i", 0.1377, 0.3809, 0.6736], ["O", "2i", 0.1711, 0.593, 0.928], ["O", "2i", 0.2242, 0.6222, 0.2337], ["O", "2i", 0.2617, 0.9368, 0.9158], ["O", "2i", 0.2803, 0.8059, 0.5387], ["O", "2i", 0.3429, 0.0204, 0.2494], ["O", "2i", 0.3558, 0.2304, 0.5119], ["O", "2i", 0.4391, 0.2331, 0.8509], ["O", "2i", 0.4781, 0.366, 0.2879]], "relaxed_in": "r²SCAN", "before_relaxation": {"source": "a measured one from the Crystallography Open Database", "space_group": "P-1", "cell": {"a": 6.133, "b": 7.515, "c": 8.58, "alpha": 98.26, "beta": 104.62, "gamma": 102.14}, "sites": [["Al", "2i", 0.018, 0.1985, 0.4774], ["Al", "2i", 0.2382, 0.8121, 0.0815], ["Al", "2i", 0.4695, 0.396, 0.7105], ["P", "2i", 0.0083, 0.5074, 0.7594], ["P", "2i", 0.1993, 0.097, 0.8444], ["P", "2i", 0.4777, 0.198, 0.3684], ["O", "2i", 0.0537, 0.3577, 0.3463], ["O", "2i", 0.0558, 0.0307, 0.6543], ["O", "2i", 0.065, 0.2026, 0.9317], ["O", "2i", 0.1342, 0.374, 0.669], ["O", "2i", 0.1768, 0.5967, 0.9309], ["O", "2i", 0.2304, 0.623, 0.2358], ["O", "2i", 0.2652, 0.9339, 0.918], ["O", "2i", 0.2772, 0.8054, 0.5374], ["O", "2i", 0.3467, 0.0228, 0.2503], ["O", "2i", 0.3516, 0.2298, 0.5127], ["O", "2i", 0.438, 0.237, 0.8525], ["O", "2i", 0.4819, 0.3701, 0.2881]]}}, "notes_on_the_results": {"notes": ["Through its 6 O, Al1 shares edges with 2 Al, and corners with 6 P. Through its 6 O, Al2 shares an edge with 1 Al, and corners with 6 P. Through its 5 O, Al3 shares edges with 2 Al, and corners with 5 P. Through their 4 O, P1 and P2 each share corners with 6 Al. Through its 4 O, P3 shares corners with 5 Al.", "The crystal lies 39 meV per atom above another structure of this formula, a measured one (COD 9010367) in space group P3_121. That structure has a formation energy of −2.860 eV per atom and 12.9 Å³ per atom, and is listed with 18 atoms in its primitive cell. On its own mesh of k-points, that structure's gap is 6.5 eV in r²SCAN.", "The relaxed crystal is itself among the listed phases, one from the Materials Project, and the Materials Project or the COD lists a sample in its space group.", "No moments survive from a start with parallel spins.", "The band gap is indirect, from a point near k = (0.33, 0.38, −0.02) to Γ. The least direct gap lies at Γ. Here k is in the reciprocal axes of the conventional cell."]}, "run_times": {"relaxation_and_ground_state": ["The learned potential PET-MAD, first guess at the structure, which DFT may not use (36 atoms): 21 s on 4 vCPUs (Intel Xeon).", "r²SCAN single point (36 atoms, 36 k-points, spin-polarised): 62 s on 4 vCPUs (Intel Xeon Platinum 8488C).", "r²SCAN single point (36 atoms, 120 k-points): 39 s on 16 vCPUs (Intel Xeon).", "r²SCAN relaxation (36 atoms, 36 k-points, 5 steps): 11 s on 16 vCPUs (AMD EPYC).", "r²SCAN single point with band energies (36 atoms, 36 k-points, bands at 117 k-points): 46 s on 16 vCPUs (Intel Xeon).", "r²SCAN single point with band energies, 2 runs (36 atoms, 36 k-points): 21 s (bands at 22 k-points) and 27 s (bands at 15 k-points) on 4 vCPUs.", "Together these used 34 vCPU-minutes."]}}